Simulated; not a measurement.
{"formula": "Dy5Ga3", "space_group": "I4/mcm", "property": "plasma frequency and Fermi velocity", "method": {"name": "r²SCAN", "program": "Our DFT code and BoltzTraP2 26.3.1", "known_error": "In our tests on 28 metals, its plasma frequencies missed the measured ones by 13% in the median and were mostly too high, most of all in the magnets Fe and FeSn, at 1.7 and 2.6 times the measured."}, "notes": ["BoltzTraP2 interpolated the bands from 905 irreducible k-points. The sums over the Fermi surface are at 300 K, without spin–orbit coupling. The plasma frequency is Drude's, unscreened. All electrons are taken to have one mean free path λ, which isn't calculated. Correlations that make electrons heavier are left out.", "These are the figures of the magnetic order that is given, and can change much with that order.", "The remaining notes are on the crystal's structure and ground state.", "Dy is calculated as trivalent, with its 4f electrons held in the core, so their moment and levels are left out. Its PAW file is pslibrary's, regenerated with an added f projector that was set by agreement with VASP."], "caution": "The crystal's structure or ground state is in some doubt; see the notes after the results.", "structure": {"cell": {"a": 7.601, "c": 14.075}, "sites": [["Dy", "4c", 0, 0, 0], ["Dy", "16l", 0.1705, 0.6705, 0.1472], ["Ga", "4a", 0, 0, 0.25], ["Ga", "8h", 0.3789, 0.8789, 0]], "relaxed_in": "r²SCAN", "starting_structure": "a measured one from the Crystallography Open Database"}, "values": {"plasma_frequency_eV": 1.85, "rms_fermi_velocity_1e5_m_per_s": 2.12, "resistivity_times_mean_free_path_1e-16_ohm_m2": 33.1, "lowest_plasma_frequency_eV": 1.44, "highest_plasma_frequency_eV": 2.03, "resistivity_times_mean_free_path_along_best_axis_1e-16_ohm_m2": 28.1, "resistivity_times_mean_free_path_along_worst_axis_1e-16_ohm_m2": 51.6, "spin_polarisation_of_current_percent": -13}, "ground_state": {"method": "r²SCAN", "program": "our DFT code", "energy_above_hull_meV_per_atom": 13, "magnetic_order_without_4f_moments": "ferromagnetic", "kind_of_order_is_decided_in_this_method": false}, "notes_on_the_results": {"notes": ["The plasma frequency is 2.03 eV in the ab plane and 1.44 along c, with a root mean square of 1.85.", "The resistivity times λ is 28.1 × 10⁻¹⁶ Ω m² in the ab plane and 51.6 along c, with a harmonic mean of 33.1.", "The mean plasma frequency is 1.22 eV for the majority spin and 1.39 eV for the minority spin, which add in squares. In these sums the two spins have 0.31 and 0.43 states per eV and atom, with root-mean-square velocities of 2.17 and 2.08 × 10⁵ m/s. With one relaxation time, the current's spin polarisation is 13%, in favour of the minority spin.", "The remaining notes are on the crystal's structure and ground state.", "The magnetic order is undecided, since a rougher run with opposed spins, which are slight within the atomic spheres, ended near or below parallel spins and wasn't followed up. DFT often gives a metal weak moments, outside its 4f shells, that the real one lacks, so this one's may not be real."]}, "run_times": {"this_property": ["Our DFT code, r²SCAN single point with band energies, 10 runs (16 atoms, 245 k-points, spin-polarised): from 69 s (bands at 66 k-points) to 2.5 min (bands at 320 k-points) on 16 vCPUs (AMD EPYC), summing to 19 min.", "BoltzTraP2, band interpolation and Boltzmann transport, 5 runs (16 atoms): from 3 s (21 bands, 27 irreducible k-points) to 12 s (23 bands, 905 irreducible k-points) on 4 vCPUs (AMD EPYC), summing to 26 s.", "Together these used 5.1 vCPU-hours."]}}